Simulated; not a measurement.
{"formula": "YTiO3", "space_group": "Pnma", "property": "the elastic constants, and the bulk, shear and Young's moduli, in a hybrid", "method": {"name": "small strains in a hybrid, starting from the crystal as relaxed in B3LYP", "program": "dft", "run_in": "B3LYP", "as_run": ["The DFT code strained the relaxed crystal in B3LYP. Its stresses aren't corrected for its coarse k-mesh, since r²SCAN may not hold this insulator's state."], "by_quantity": ["bulk modulus: B3LYP, Hill's mean"], "in_general": "The crystal is strained slightly along each independent direction, in the hybrid that relaxed it and its own magnetic order. Each cell's atoms are relaxed on a coarse k-mesh, and r²SCAN's change of stress on a fine one corrects for that, except in a magnetic or correlated insulator, or where a strain nearly closes r²SCAN's gap. The moduli are Hill's means at 0 K. The DFT code relaxes the crystal and each strained cell's atoms, and gives the stresses. Our own scripts combine them and fit the constants."}, "caution": "Some of these results are doubtful; see the notes after them.", "values": {"bulk_modulus_in_GPa": 171, "shear_modulus_in_GPa": 65, "Young's_modulus_in_GPa": 173}, "structure": {"cell": {"a": 5.726, "b": 7.696, "c": 5.371}, "sites": [["Y", "4c", 0.0736, 0.25, 0.479], ["Ti", "4a", 0, 0, 0], ["O", "4c", 0.455, 0.25, 0.6248], ["O", "8d", 0.1887, 0.559, 0.6932]], "relaxed_in": "B3LYP", "starting_structure": "a measured one from the Crystallography Open Database"}, "notes_on_the_results": {"notes": ["The DFT code strained the relaxed crystal in B3LYP. Its stresses aren't corrected for its coarse k-mesh, since r²SCAN may not hold this insulator's state.", "Elastic constants in GPa (atoms relaxed under strains of about 1%, x along a and y in the plane of a and b): C₁₁ = 295, C₁₂ = 155, C₁₃ = 146, C₂₂ = 208, C₂₃ = 97.6, C₃₃ = 289, C₄₄ = 54.9, C₅₅ = 67.1, C₆₆ = 82.0.", "A polycrystal, by Hill's mean: bulk modulus 171 GPa, shear modulus 65.1 GPa, Young's modulus 173 GPa, Poisson's ratio 0.33."]}, "run_times": {"this_calculation": ["B3LYP relaxation in a fixed cell for the elastic constants, 7 runs (20 atoms, 32 k-points, spin-polarised): from 2.2 min (5 steps) to 10 min (8 steps) on 16 vCPUs, summing to 27 min."]}}